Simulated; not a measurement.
{"formula": "SrV2F12", "space_group": "P-4m2", "property": "band gap under pressure", "method": {"name": "r²SCAN+rVV10, from cells of slightly less and more volume with the shape and atoms relaxed, at 0 K", "program": "dft", "known_error": "In our tests of r²SCAN on nine mostly stiff crystals without moments, the gap's dE/d ln V was on average 1.0 eV from the measured one and its dE/dP 7 meV per GPa, though a soft crystal's error per GPa can be many times that."}, "notes": ["Its molecules, chains or layers are only weakly bound to one another, so the modulus, and any slope per GPa, is rough.", "The remaining notes are on the crystal's structure and ground state.", "The gap of a halide in r²SCAN+rVV10 is typically 25 to 35% too narrow, by our tests."], "caution": "Some of these results are doubtful; see the notes after them.", "structure": {"cell": {"a": 5.224, "c": 8.033}, "sites": [["Sr", "1a", 0, 0, 0], ["V", "2g", 0, 0.5, 0.2717], ["F", "2g", 0, 0.5, 0.033], ["F", "2g", 0, 0.5, 0.4843], ["F", "8l", 0.2343, 0.2582, 0.2469]], "relaxed_in": "r²SCAN+rVV10", "starting_structure": "a calculated one, made by putting other elements into a structure from the Materials Project or the Crystallography Open Database and relaxing it with the learned potential PET-OMat"}, "values": {"gap_slope_with_pressure_meV_per_GPa": -7.3, "gap_slope_with_log_volume_eV": 0.14, "least_direct_gap_slope_with_log_volume_eV": 0.12, "hydrostatic_bulk_modulus_GPa": 19.9}, "ground_state": {"method": "r²SCAN+rVV10", "program": "dft", "energy_above_hull_meV_per_atom": 55, "band_gap_eV": 3.31, "magnetic_order": "none"}, "notes_on_the_results": {"notes": ["With 2% less and more volume (steps of 0.02 in ln V), and the shape and atoms relaxed, the pressure changes by +0.44 and −0.35 GPa, which is a bulk modulus of 19.9 GPa. Each 1% of volume changes a by 0.24% and c by 0.53%.", "The r²SCAN+rVV10 gap changes by −4 meV when squeezed and by +2 meV when stretched, so dE/d ln V is 0.14 eV and dE/dP is −7.3 meV per GPa.", "The least direct gap changes by −3 meV when squeezed and by +2 meV when stretched, so its dE/d ln V is 0.12 eV and its dE/dP is −5.9 meV per GPa.", "Its elastic constants didn't settle whether the structure is mechanically stable, and these results are for it with its symmetry kept.", "A slope of under 1 eV in the volume is within the method's error, so even its sign is unsure.", "The remaining notes are on the crystal's structure and ground state.", "The crystal lies 55 meV per atom above another structure of this formula, one built by analogy with a form of MgCr₂F₁₂, in space group P-1."]}, "run_times": {"this_property": ["r²SCAN+rVV10 relaxation in a fixed cell, 5 runs (15 atoms, 245 k-points): from 8 s (1 step) to 22 s (5 steps) on 16 vCPUs (AMD EPYC), summing to 76 s.", "r²SCAN+rVV10 single point with band energies, 3 runs (15 atoms, 36 k-points, bands at 31 k-points): 12 s each on 4 vCPUs (AMD EPYC), summing to 36 s.", "Together these used 23 vCPU-minutes."]}}